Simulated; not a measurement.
{"formula": "ZnP4", "space_group": "P4_12_12", "property": "relaxed structure and formation energy", "method": {"name": "r²SCAN", "program": "dft", "known_error": "On compounds other than oxides and halides in our tests, it missed measured formation enthalpies by 0.06 eV per atom and volumes by 1.6% on average. Its competing phases and elements may have used any of our builds. Put on one zero, their energies agreed within 0.13 meV per atom in nine of ten, but about one magnetic run in fifty ended in another state."}, "notes": ["The hull is built from a list of measured and predicted phases of these elements, in the same method. Most of those were relaxed by a learned potential and then loosely by DFT, which in a few left the potential's cell as it was.", "A label such as P1 counts that element's sites, in the structure's order.", "The formation energy is relative to hcp Zn and black P (measured enthalpies usually start from red P or else from white P, which lies higher).", "The gap in r²SCAN is typically 20 to 30% too narrow, by our tests."], "caution": "Some of these results are doubtful; see the notes after them.", "values": {"formation_energy_eV_per_atom": -0.15, "energy_above_hull_meV_per_atom": 57, "cohesive_energy_eV_per_atom": 3.15, "band_gap_eV": 1.14, "gap_is_direct": false, "least_direct_gap_eV": 1.2, "density_g_per_cm3": 3.43, "volume_Å3_per_atom": 18.32, "magnetic_order": "none", "dimensions_of_bonding": 3, "is_polar": false, "nearest_neighbours_Å": {"P–P": 2.18, "Zn–P": 2.53}, "neighbours": {"Zn": "6 P (2 at 2.53, 2 at 2.54 and 2 at 2.78 Å) [ZnP₆ octahedron, angles 86 to 95°]", "P1": "2 P at 2.18 and 2.19 Å (103° apart) and 2 Zn at 2.53 and 2.54 Å", "P2": "3 P (1 at 2.18, 1 at 2.19 and 1 at 2.24 Å) and 1 Zn at 2.78 Å"}, "lowest_mixture_of_other_formulas": [{"formula": "ZnP2", "space_group": "P4_32_12", "share_of_atoms": 0.6, "formation_energy_eV_per_atom": -0.331, "structure_is_from": "the Materials Project"}, {"formula": "P", "space_group": "P2/c", "share_of_atoms": 0.4, "formation_energy_eV_per_atom": -0.02, "lies_below_the_elements_reference": true}], "energy_above_that_mixture_meV_per_atom": 57}, "structure": {"cell": {"a": 5.021, "c": 14.531}, "sites": [["Zn", "4a", 0.1969, 0.1969, 0], ["P", "8b", 0.0122, 0.8988, 0.1251], ["P", "8b", 0.0748, 0.6813, 0.799]], "relaxed_in": "r²SCAN", "before_relaxation": {"source": "a calculated one from the Materials Project", "space_group": "P4_12_12", "cell": {"a": 5.046, "c": 14.634}, "sites": [["Zn", "4a", 0.198, 0.198, 0], ["P", "8b", 0.0122, 0.9015, 0.1252], ["P", "8b", 0.0761, 0.6802, 0.799]]}}, "notes_on_the_results": {"notes": ["A learned potential took the relaxation's first steps, and DFT finished it. Its relaxation looked for no distortion of lower symmetry, except any that an order of spins or orbitals brings. A separate calculation of its harmonic phonons, in the same method, gave an imaginary mode. That may mean that the crystal would distort at 0 K. These values are for the structure as given.", "Through its 6 P, Zn shares corners with 4 Zn (Zn–P–Zn 123°).", "Another structure of this formula, one built by analogy with a form of CdP₄, in space group P2_1/c, lies 1 meV per atom above the crystal, which counts as a tie, and has nearly the same volume.", "The relaxed crystal is itself among the listed phases, one from the Materials Project, and the Materials Project or the COD lists a sample in its space group.", "No moments survive from a start with parallel spins.", "The band gap is indirect, from a point near k = (0.42, 0.42, 0) to a point near k = (0.08, 0.08, 0). The least direct gap lies at a point near k = (0, 0, 0.17). Here k is in the reciprocal axes of the conventional cell."]}, "run_times": {"relaxation_and_ground_state": ["r²SCAN single point, 2 runs (20 atoms): 20 s (128 k-points) and 22 s (32 k-points, spin-polarised) on 4 vCPUs (AMD EPYC).", "r²SCAN relaxation (20 atoms, 32 k-points, 6 steps): 16 s on 4 vCPUs (AMD EPYC).", "r²SCAN single point with band energies, 3 runs (20 atoms, 32 k-points): from 10 s (bands at 6 k-points) to 21 s (bands at 24 k-points) on 4 vCPUs (AMD EPYC), summing to 52 s.", "Together these used 7.3 vCPU-minutes."]}}